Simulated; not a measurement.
{"formula": "Mg2IrAg", "space_group": "Fm-3m", "property": "relaxed structure and formation energy", "method": {"name": "r²SCAN", "program": "our DFT code", "known_error": "On alloys and other crystals with few anions or none in our tests, it missed measured formation enthalpies by 0.05 eV per atom and volumes by 1.5% on average. Its competing phases and elements may have used any of our builds. Put on one zero, their energies agreed within 0.13 meV per atom in nine of ten, but about one magnetic run in fifty ended in another state."}, "notes": ["A learned potential took the relaxation's first steps, and DFT finished it. No distortion of lower symmetry was looked for, except any that an order of spins or orbitals brings, so the crystal may be unstable against one.", "The values with spin–orbit coupling rest on a further run, with no atom moved. All the others leave it out. In our tests on six compounds, our DFT code and VASP differed by 0.01 eV per atom on average in the coupling's effect on the formation energy.", "The hull is built from a list of measured and predicted phases of these elements, in the same method. Most of those were relaxed by a learned potential and then loosely by DFT, which in a few left the potential's cell as it was.", "In our tests the cohesive energies of 22 transition metals missed by 0.4 eV per atom on average, and a compound carries its elements' errors in proportion.", "The states at the Fermi level are averaged over about 0.1 eV.", "The formation energy is relative to hcp Mg, fcc Ir and fcc Ag.", "The relaxed crystal is itself among the listed phases, one from the Materials Project."], "caution": "Some of these results are doubtful; see the notes after them.", "values": {"formation_energy_eV_per_atom": -0.292, "energy_above_hull_meV_per_atom": 16, "cohesive_energy_eV_per_atom": 3.65, "band_gap_eV": 0.0, "states_at_fermi_level_per_eV_per_atom": 0.33, "unenhanced_sommerfeld_coefficient_mJ_per_K2_per_mol_of_atoms": 0.78, "density_g_per_cm3": 9.04, "volume_Å3_per_atom": 16.02, "magnetic_order": "none", "formation_energy_with_spin_orbit_eV_per_atom": -0.274, "band_gap_with_spin_orbit_eV": 0.0, "states_at_fermi_level_with_spin_orbit_per_eV_per_atom": 0.34, "dimensions_of_bonding": 3, "is_polar": false, "nearest_neighbours_Å": {"Mg–Ag": 2.75, "Mg–Ir": 2.75}, "neighbours": {"Mg": "4 Ir at 2.75 Å, 4 Ag at 2.75 Å and 6 Mg at 3.18 Å", "Ir": "8 Mg at 2.75 Å and 6 Ag at 3.18 Å", "Ag": "8 Mg at 2.75 Å and 6 Ir at 3.18 Å"}, "lowest_mixture_of_other_formulas": [{"formula": "MgAg", "space_group": "Pm-3m", "share_of_atoms": 0.5, "formation_energy_eV_per_atom": -0.211, "structure_is_from": "the Materials Project"}, {"formula": "MgIr", "space_group": "Cmce", "share_of_atoms": 0.5, "formation_energy_eV_per_atom": -0.401, "structure_is_from": "the Materials Project"}], "energy_above_that_mixture_meV_per_atom": 14}, "structure": {"cell": {"a": 6.352}, "sites": [["Mg", "8c", 0.25, 0.25, 0.25], ["Ir", "4a", 0, 0, 0], ["Ag", "4b", 0.5, 0.5, 0.5]], "relaxed_in": "r²SCAN", "before_relaxation": {"source": "a calculated one from the Materials Project", "space_group": "Fm-3m", "cell": {"a": 6.353}, "sites": [["Mg", "8c", 0.25, 0.25, 0.25], ["Ir", "4a", 0, 0, 0], ["Ag", "4b", 0.5, 0.5, 0.5]]}}, "notes_on_the_results": {"notes": ["The crystal lies 16 meV per atom above another structure of this formula, one from OQMD in space group P4/mmm. That structure has a formation energy of −0.308 eV per atom and 16.3 Å³ per atom, and is listed with 4 atoms in its primitive cell. On its own mesh of k-points, that structure's gap is zero in r²SCAN.", "No lower state came from starting with parallel spins."]}, "run_times": {"relaxation_and_ground_state": ["The learned potential PET-MAD, first guess at the structure, which DFT may not use (4 atoms): 11 s on 4 vCPUs (Intel Xeon).", "Our DFT code, r²SCAN single point, 4 runs (4 atoms): from 4 s (5×5×5 k-mesh, spin-polarised) to 6 s (8×8×8 k-mesh, spin-polarised, light settings) on 4 vCPUs (AMD EPYC), summing to 19 s.", "Our DFT code, r²SCAN relaxation, 2 runs (4 atoms): 8 s (9×9×9 k-mesh, 5 steps) and 11 s (15×15×15 k-mesh, 4 steps) on 4 vCPUs (AMD EPYC).", "Our DFT code, r²SCAN single point with band energies (4 atoms, 9×9×9 k-mesh, bands at 132 k-points): 6 s on 4 vCPUs (AMD EPYC).", "Our DFT code, r²SCAN single point with density of states (4 atoms, 13×13×13 k-mesh): 11 s on 4 vCPUs (AMD EPYC).", "Our DFT code, r²SCAN+SOC single point with density of states (4 atoms, 13×13×13 k-mesh): 6 s on 16 vCPUs (AMD EPYC).", "Together these used 6.0 vCPU-minutes."]}}